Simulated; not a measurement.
{"formula": "FeIn2S4", "space_group": "I-42m", "property": "magnetic ordering temperature, exchange couplings and magnons", "method": {"name": "r²SCAN+rVV10 fit to collinear orders' energies, with a classical Monte Carlo", "program": "The DFT code and UppASD 6.0.2", "known_error": "On insulators in our tests, it came within a quarter of the measured ordering temperature for 8 of 17, and was mostly too high."}, "notes": ["These values belong to the calculated collinear order, which may well not be the real one, and another order would have others.", "The couplings are from the energies of collinear orders, with the relaxed crystal held. 12 runs were made, in cells of up to 28 atoms. The k-meshes have 32 to 64 points.", "The model leaves out anisotropy, which can hold a collinear order against a small gain.", "The Curie–Weiss temperature is much rougher than an ordering temperature, and can have the wrong sign where couplings compete.", "A coupling's neighbours are the number of such pairs that an atom of its first site has, on average.", "With the same couplings, quantum spins S would have mean-field and Curie–Weiss temperatures (S + 1)/S times as large as these classical ones.", "For Cr, Mn, Fe and Ni, r²SCAN's couplings are about 1.2 to 2.2 times too strong (judging by Alaei et al., arXiv:2504.15764). Classical spins order too low, which partly hides that in the temperature.", "The remaining notes are on the crystal's structure and ground state.", "Without a U, the gap in r²SCAN+rVV10 of a compound with moments on an open d shell can be several times too narrow.", "r²SCAN+rVV10 can choose the wrong magnetic order, or give one to a crystal that really has none."], "caution": "Some of these results are doubtful; see the notes after them.", "values": {"neel_temperature_K": null, "mean_field_temperature_K": null, "curie_weiss_temperature_K": -41, "model_keeps_the_order": false, "magnon_bandwidth_meV": null, "mean_spins_with_what_they_induce_μB": {"Fe": 4.0}, "chief_couplings": [{"pair": "Fe–Fe", "distance_Å": 6.73, "neighbours": 8, "spins": "half opposed", "J_meV": -0.69}, {"pair": "Fe–Fe", "distance_Å": 7.85, "neighbours": 4, "spins": "opposed", "J_meV": -1.28}]}, "measured": ["Measured on FeIn2S4 (spinel, Fd-3m): Curie-Weiss temperature -122 K (magnetic susceptibility)."], "structure": {"cell": {"a": 5.554, "c": 10.929}, "sites": [["Fe", "2a", 0, 0, 0], ["In", "4d", 0, 0.5, 0.25], ["S", "8i", 0.2505, 0.2505, 0.112]], "relaxed_in": "r²SCAN+rVV10", "starting_structure": "a calculated one from the Alexandria database"}, "ground_state": {"method": "r²SCAN+rVV10", "program": "dft", "energy_above_hull_meV_per_atom": 36, "magnetic_order": "antiferromagnetic"}, "notes_on_the_results": {"notes": ["They are fitted to E = −Σ J e·e over pairs of unit vectors, so a positive J favours parallel spins. There are 3 couplings, out to 7.9 Å, which take in those of longer bonds. Of the couplings, 1 is too small to tell from none, and taken as none. The fit misses the energies by 0.06 meV per spin, where those energies span 7.9 meV per spin.", "All of one atom's couplings add up to: Fe +5.13 meV. In such a sum each counts as positive where it favours this order. In the model, parallel spins lie 7.9 meV per spin above this order, with the structure held.", "Cooled in UppASD, the model ends in a spiral or canted state, 0.37 meV per spin below this order. That gain is 12.7% of the cooled state's energy. In that state the Fe–Fe pairs at 6.73 Å that are parallel in this order have a mean cosine of −0.22, and the Fe–Fe pairs at 6.73 Å that are opposed in this order have a mean cosine of −0.32.", "In a classical Monte Carlo (UppASD) the cooled state orders at 13 K, against 23 K in mean field. Since that state isn't the collinear order that was calculated, neither of its temperatures is given as a value.", "The remaining notes are on the crystal's structure and ground state.", "Another structure of this formula, one from the Materials Project in space group Fd-3m, lies 28 meV per atom below the crystal."]}, "run_times": {"this_property": ["r²SCAN+rVV10 single point, 8 runs (spin-polarised): from 10 s (14 atoms, 64 k-points) to 35 s (28 atoms, 36 k-points) on 16 vCPUs, summing to 3.0 min.", "r²SCAN+rVV10 single point, 4 runs (14 atoms, spin-polarised): from 11 s (64 k-points) to 18 s (60 k-points) on 4 vCPUs (AMD EPYC), summing to 57 s.", "UppASD, classical Heisenberg Monte Carlo temperature scan with the model's ground state (2 spins and 12 couplings per cell, supercells of some thousands of spins): 26 s on 16 vCPUs (Intel Xeon).", "Together these used 59 vCPU-minutes."]}}